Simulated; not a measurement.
{"formula": "AgCu(NH3)4(SCN)3", "space_group": "C2/m", "property": "relaxed structure and formation energy", "method": {"name": "r²SCAN+rVV10", "program": "dft", "known_error": "On molecular and organic crystals with hydrogen in our tests, none with a Hubbard U, it put 14 formation energies 0.1 eV per atom below their measured enthalpies, and made volumes 5% too small, on average. Its competing phases and elements may have used any of our builds. Put on one zero, their energies agreed within 0.13 meV per atom in nine of ten, but about one magnetic run in fifty ended in another state."}, "notes": ["The hull is built from a list of measured and predicted phases of these elements, in the same method. Most of those were relaxed by a learned potential and then loosely by DFT, which in a few left the potential's cell as it was.", "In our tests the cohesive energies of 22 transition metals missed by 0.4 eV per atom on average, and a compound carries its elements' errors in proportion.", "The formation energy leaves out zero-point energy, which matters with so much hydrogen, and in our tests those of compounds rich in N–H bonds lay 0.06 to 0.19 eV per atom below their measured enthalpies.", "The cohesive energy is relative to free atoms, and not to free molecules.", "A label such as C1 counts that element's sites, in the structure's order.", "Our list of phases has no other structure of this formula, so none was compared.", "Without a U, the gap in r²SCAN+rVV10 of a compound with moments on an open d shell can be several times too narrow.", "r²SCAN+rVV10 can choose the wrong magnetic order, or give one to a crystal that really has none."], "caution": "Some of these results are doubtful; see the notes after them.", "structure": {"cell": {"a": 11.422, "b": 20.814, "c": 5.38, "beta": 108.13}, "sites": [["Ag", "4g", 0, 0.0713, 0], ["Cu", "4g", 0, 0.3347, 0], ["C", "4i", 0.2736, 0, 0.2243], ["C", "8j", 0.237, 0.1572, 0.0304], ["N", "4i", 0.3589, 0, 0.1464], ["N", "8j", 0.0773, 0.405, 0.2577], ["N", "8j", 0.084, 0.266, 0.2582], ["N", "8j", 0.1782, 0.3282, 0.7891], ["H", "8j", 0.0098, 0.4373, 0.2574], ["H", "8j", 0.0267, 0.2279, 0.251], ["H", "8j", 0.1124, 0.2824, 0.4467], ["H", "8j", 0.1177, 0.3891, 0.4441], ["H", "8j", 0.1421, 0.4296, 0.2019], ["H", "8j", 0.16, 0.2484, 0.2207], ["S", "4i", 0.1591, 0, 0.3484], ["S", "8j", 0.124, 0.1379, 0.7693]], "relaxed_in": "r²SCAN+rVV10", "before_relaxation": {"source": "a measured one from the Crystallography Open Database", "space_group": "C2/m", "cell": {"a": 11.485, "b": 21.44, "c": 5.597, "beta": 109.77}, "sites": [["Ag", "4g", 0, 0.0723, 0], ["Cu", "4g", 0, 0.3365, 0], ["C", "4i", 0.2759, 0, 0.2238], ["C", "8j", 0.2363, 0.1582, 0.0386], ["N", "4i", 0.361, 0, 0.1585], ["N", "8j", 0.0831, 0.404, 0.2501], ["N", "8j", 0.0858, 0.2698, 0.2513], ["N", "8j", 0.1784, 0.329, 0.7871], ["H", "8j", 0.03, 0.4292, 0.272], ["H", "8j", 0.047, 0.236, 0.256], ["H", "8j", 0.104, 0.281, 0.399], ["H", "8j", 0.113, 0.3854, 0.397], ["H", "8j", 0.142, 0.421, 0.216], ["H", "8j", 0.154, 0.253, 0.232], ["S", "4i", 0.159, 0, 0.3352], ["S", "8j", 0.1195, 0.1409, 0.7815]]}}, "values": {"formation_energy_eV_per_atom": -0.179, "energy_above_hull_meV_per_atom": 93, "cohesive_energy_eV_per_atom": 3.93, "band_gap_eV": 1.86, "gap_is_direct": false, "least_direct_gap_eV": 1.88, "density_g_per_cm3": 2.26, "volume_Å3_per_atom": 11.25, "magnetic_order": "antiferromagnetic", "kind_of_order_is_decided_in_this_method": false, "net_moment_μB_per_formula_unit": 0.0, "dimensions_of_bonding": 0, "is_polar": false, "nearest_neighbours_Å": {"N–H": 1.02, "C–N": 1.17, "C–S": 1.63, "Cu–N": 2.02, "Ag–S": 2.56}, "neighbours": {"Ag": "4 S (2 at 2.56 and 2 at 2.63 Å) and 1 Ag at 2.97 Å [AgS₄ tetrahedron, angles 107 to 114°]", "Cu": "6 N (4 at 2.02 and 2 at 2.62 Å)", "C1 and C2": "1 N at 1.17 to 1.18 Å and 1 S at 1.63 to 1.64 Å (N–C–S 177°)", "N1": "1 C at 1.17 Å", "N2 and N3": "3 H at 1.02 Å and 1 Cu at 2.02 Å", "N4": "1 C at 1.18 Å and 1 Cu at 2.62 Å (C–N–Cu 100°)", "H1, H3 and H4": "1 N at 1.02 Å, facing 1 N at 2.00 to 2.18 Å (N–H···N 163 to 170°)", "H2": "1 N at 1.02 Å, facing 1 S at 2.52 Å (N–H···S 177°)", "H5 and H6": "1 N at 1.02 Å, facing 1 N at 2.38 to 2.45 Å (N–H···N 136 to 159°)", "S1": "1 C at 1.64 Å and 2 Ag at 2.63 Å", "S2": "1 C at 1.63 Å and 1 Ag at 2.56 Å (C–S–Ag 97°)"}, "lowest_mixture_of_other_formulas": [{"formula": "C3H6N6", "space_group": "P2_1/c", "share_of_atoms": 0.494, "formation_energy_eV_per_atom": -0.23}, {"formula": "(NH4)2S", "space_group": "Fm-3m", "share_of_atoms": 0.272, "formation_energy_eV_per_atom": -0.377, "structure_is_from": "OQMD"}, {"formula": "(NH4)2S5", "space_group": "P2_1/c", "share_of_atoms": 0.093, "formation_energy_eV_per_atom": -0.3, "structure_is_from": "the Materials Project"}, {"formula": "CuS", "space_group": "R-3m", "share_of_atoms": 0.074, "formation_energy_eV_per_atom": -0.291, "structure_is_from": "our own calculations"}, {"formula": "Ag2S", "space_group": "P2_1/c", "share_of_atoms": 0.056, "formation_energy_eV_per_atom": -0.107, "structure_is_from": "the Materials Project"}, {"formula": "C", "share_of_atoms": 0.012}], "energy_above_that_mixture_meV_per_atom": 93}, "measured": ["Measured at 298 K: a = 11.485 Å, b = 21.440 Å, c = 5.597 Å and β = 109.77° (Liu et al., Acta Crystallographica E, 2007; COD 2212339). The relaxed volume is 6.3% smaller. In the measured cell, the relaxed fractional coordinates put every atom but H within 0.12 Å of its measured place, and every H within 0.29 Å. A measured place of H is often rough, above all where it was found with X-rays, which hardly see H and put it too near the atom that it is bonded to.", "Measured: volume 12.01 Å³/atom (298 K, diffraction)."], "notes_on_the_results": {"notes": ["DFT reaches this structure both by itself and after a learned potential has taken the relaxation's first steps. No distortion of lower symmetry was looked for, except any that an order of spins or orbitals brings, so the crystal may be unstable against one.", "The lowest orders that were compared lie within 1 meV per magnetic atom of each other, so in this method the crystal would order only below about 10 K, if at all, unless other pairs of spins couple more strongly.", "Its volume ends 6% smaller than in the measured structure from which it began. The calculation leaves out thermal and zero-point expansion.", "Through its 4 S, Ag shares an edge with 1 Ag. Through its 6 N, Cu shares no corner. That count leaves out C.", "The strongest bonds, judged by their lengths, form separate Ag₂C₆N₆S₆ and CuN₄H₁₂ groups, and the shortest contact between those is N–H at 2.00 Å. Between atoms other than H it is Cu–N at 2.62 Å.", "The formation energy is relative to fcc Ag, fcc Cu, graphite, N₂ molecules, H₂ molecules and orthorhombic S₈.", "The CuS in the mixture lies 8 meV per atom below a measured form, which is in space group P6_3/mmc (COD 9009723).", "The relaxed crystal is itself among the listed phases, and the Materials Project or the COD lists a sample in its space group.", "The magnetic order is undecided, since the lowest states are too close to rank with confidence.", "The gap depends on the order: in r²SCAN+rVV10 and on the same k-points, another state, with a net moment of 1.0 μB per formula unit, has a gap that is 0.10 eV narrower.", "The band gap is indirect, from a point near k = (0.37, 0, 0.14) to a point near k = (0.22, 1, 0.19). The least direct gap lies at a point near k = (0.33, 0, 0.13). Here k is in the reciprocal axes of the conventional cell."]}, "run_times": {"relaxation_and_ground_state": ["The learned potential PET-MAD, first guess at the structure, which DFT may not use (54 atoms): 29 s on 4 vCPUs (AMD EPYC).", "r²SCAN+rVV10 single point, 18 runs: from 14 s (54 atoms, 12 k-points, spin-polarised, light settings) to 50 s (108 atoms, 8 k-points, spin-polarised, light settings) on 16 vCPUs (Intel Xeon), summing to 7.6 min.", "r²SCAN+rVV10 relaxation, 4 runs (54 atoms, spin-polarised): from 29 s (10 k-points, 7 steps) to 93 s (63 k-points, 2 steps) on 16 vCPUs (Intel Xeon), summing to 4.2 min.", "r²SCAN+rVV10 single point with band energies, 2 runs (54 atoms, 63 k-points, spin-polarised): 60 s (bands at 53 k-points) and 96 s (bands at 23 k-points) on 16 vCPUs.", "Together these used 3.9 vCPU-hours."]}}